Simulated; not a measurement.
{"formula": "Cs4CaSn3Cl12", "space_group": "Im-3m", "property": "Mössbauer parameters", "of": {"nucleus": "119Sn"}, "method": {"name": "r²SCAN+rVV10", "program": "dft", "known_error": "In our tests its isomer shifts missed 27 measured ones by 0.12 mm/s on average, and its splittings were typically a quarter off, and too large for tin(II)."}, "notes": ["The parameters are for atoms at rest. Velocities are for the γ ray of 23.87 keV. The splitting has the sign of eQVzz, for the excited level's tabulated quadrupole moment Q of −132 mb (Stone, IAEA, INDC(NDS)-0833, 2021).", "The isomer shift is against CaSnO₃ or SnO₂, from the density at the nucleus by a straight line that is fitted to the measured shifts of 27 sites. How well it ranks similar crystals hasn't been tested.", "Spin–orbit coupling is left out, which can move the gradients at and beside Sn. In our tests it moved some heavy elements' by next to nothing, and Bi's in Bi₂Se₃ by over half.", "The remaining notes are on the crystal's structure and ground state.", "The gap of a halide in r²SCAN+rVV10 is typically 25 to 35% too narrow, by our tests.", "With spin–orbit coupling a gap in r²SCAN+rVV10 is usually too narrow, so it needn't be nearer the real one than the gap without."], "values": {"sites": {"Sn": {"isomer_shift_mm_per_s": 4.28, "quadrupole_splitting_mm_per_s": -0.39, "Vzz_1e21_V_per_m2": 4.76, "asymmetry": 0, "Vzz_axis": "along ⟨100⟩ (towards a neighbouring Cl)"}}}, "structure": {"cell": {"a": 10.986}, "sites": [["Cs", "8c", 0.25, 0.25, 0.25], ["Ca", "2a", 0, 0, 0], ["Sn", "6b", 0, 0.5, 0.5], ["Cl", "12d", 0.25, 0, 0.5], ["Cl", "12e", 0.2454, 0, 0]], "relaxed_in": "r²SCAN+rVV10", "starting_structure": "a calculated one from the Alexandria database"}, "ground_state": {"method": "r²SCAN+rVV10", "program": "dft", "energy_above_hull_meV_per_atom": 30, "magnetic_order": "none"}, "notes_on_the_results": {"notes": ["By Löwdin's projections, Sn's valence shell holds 1.90 s and 1.38 p electrons, of which the p orbital along the axis of Vzz holds 0.44 electrons, and the two across it 0.47 each on average. These counts move charge from anions to cations, so they compare only between sites with like neighbours, and to about 0.03 electron. In our tests an imbalance of under 0.2 electron followed the gradient poorly. In a few test crystals an s electron was worth about +3.6 mm/s of shift, and a p electron −0.4."]}, "run_times": {"this_property": ["r²SCAN+rVV10 single point with electric field gradients (20 atoms, 4×4×4 k-mesh): 26 s on 4 vCPUs (Intel Xeon).", "r²SCAN+rVV10 single point (20 atoms, 4×4×4 k-mesh): 42 s on 4 vCPUs (Intel Xeon).", "Together these used 4.5 vCPU-minutes."]}}